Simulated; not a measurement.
{"formula": "As2O5", "space_group": "P4_12_12", "property": "point defect", "of": {"defect": "Sb on As's site", "site": ["As", "4a", 0.0978, 0.0978, 0]}, "method": {"name": "DD-RSH-CAM supercell at one k-point, with the atoms held where r²SCAN left them after a search in PBEsol, and corrected for its size", "program": "VASP 6.6.1, with our DFT code for the band gap and the permittivities, and pydefect 0.10.1 for the correction"}, "notes": ["An electron that might trap itself beside it wasn't sought. This Sb has no valence electron left to give once the defect's charge is 0, so at +2 the further holes are on the host's atoms. Only the nearest neighbours are listed, so longer bonds may be left out.", "In our tests on nine oxides of Zn, Cd or main-group metals, DD-RSH-CAM's gap was always wider than the measured one, by 0.7 eV on average. So this gap may be too wide, and levels may lie nearer one edge or both than is given.", "The remaining notes are on the crystal's structure and ground state.", "A measured crystal that otherwise matches it is reported with a distortion to a lower symmetry, which the calculated one lacks.", "The gap in r²SCAN is typically 20 to 30% too narrow, by our tests."], "caution": "Some of these results are doubtful; see the notes after them.", "values": {"host_band_gap_eV": 5.84, "stable_charges": null, "transition_levels": [{"charges": "+2/+1", "above_valence_band_eV": null, "below_conduction_band_eV": null}, {"charges": "+1/0", "above_valence_band_eV": null, "below_conduction_band_eV": null}]}, "structure": {"cell": {"a": 8.609, "c": 4.634}, "sites": [["As", "4a", 0.0978, 0.0978, 0], ["As", "4a", 0.7159, 0.7159, 0], ["O", "4a", 0.4444, 0.4444, 0], ["O", "8b", 0.0244, 0.7552, 0.6742], ["O", "8b", 0.1554, 0.264, 0.7692]], "relaxed_in": "r²SCAN", "starting_structure": "a measured one from the Crystallography Open Database"}, "ground_state": {"method": "r²SCAN", "program": "our DFT code", "energy_above_hull_meV_per_atom": 0, "magnetic_order": "none"}, "notes_on_the_results": {"notes": ["Charges from +2 to −2 were calculated, in a supercell of 84 atoms whose images lie 9.8 Å apart. There, at one mean-value k-point, away from Γ, VASP relaxed 17 defect structures with PBEsol, and then, with r²SCAN, the best at each charge that the defect held. A relaxation stops, often at its first step in the second functional, once it is predicted to gain under 4 meV more in the first or 8 meV in the second, and that gain is counted. One that runs out of steps may have up to 50 meV left. The size correction (after Kumagai and Oba) uses a static permittivity of 8.1 to 10.7 by axis. Of two sites it is on the one that is lowest at a charge of 0, by 1.09 eV in PBEsol. Its other charges were started only there, and on another site its levels may differ.", "VASP then ran DD-RSH-CAM on three of the defect's structures and on the perfect cell, with the atoms held. Those are the states that were stable in r²SCAN or might become so, and the hybrid hasn't tested any other charge. The valence-band top is the perfect cell's highest level, moved by r²SCAN's step from its k-point to the true top, and the gap of 5.8 eV is DD-RSH-CAM's by our DFT code. DD-RSH-CAM's share of exact exchange falls from 100% at short range to 30% at long range, which is the inverse of the crystal's electronic permittivity, and is half way between at 0.3 Å.", "The study in r²SCAN has these doubts. A hole traps itself beside it by 0.86 eV, and in the perfect crystal by 0.80 eV, so the defect hardly binds it, and the energy and levels at a charge of +1 aren't counted. The hybrid ran only on its structures, so a level beside a charge of +1 isn't settled here either.", "As the Fermi level rises through the gap, the defect's charge seems to go from +2 to +1, then 0. (+2/+1) isn't settled, and came out 0.07 eV above the valence-band top and 5.77 eV below the conduction-band bottom. (+1/0) isn't settled, and came out 2.15 eV above the valence-band top and 3.69 eV below the conduction-band bottom. No negative state was found to be stable in the gap.", "Counting from the valence-band top, the study from r²SCAN's energies, in HSE06's gap of 3.7 eV, has (+1/0) at 0.86 eV. That puts (+1/0) 2.83 eV below HSE06's conduction-band bottom. That study's energy at a charge of +1 isn't plain r²SCAN's, whose self-interaction tends to spread a carrier. The trapped hole's energy is taken from its orbital, as calculated in the same structure without that carrier. Not all of that study's levels are settled.", "At a charge of 0, it has 6 O at 1.93 to 1.96 Å, where As had 6 O at 1.79 to 1.85 Å. At a charge of +1, with one unpaired electron and 80% of the atoms' spin on one O, it has 6 O at 1.94 to 1.97 Å, where As had 6 O at 1.79 to 1.85 Å. At a charge of +2, it has 6 O at 1.88 to 2.02 Å, where As had 6 O at 1.79 to 1.85 Å, and lies 0.3 Å off the site, and two O have formed a bond of 1.55 Å.", "At a charge of +1, DD-RSH-CAM leaves a force of 1.5 eV/Å, net of any in the perfect cell, on an atom, so that state might gain up to some tenths of an eV by relaxing. With self-interaction taken out, the study in r²SCAN traps a hole 0.86 eV from the valence-band top, at a charge of +1. Methods can differ by half an eV or more on such a carrier, even on one structure.", "That near the valence-band top, and at so high a charge, (+2/+1) may not lie in the gap at all, given the error of the correction for the cell's size."], "on_the_method": {"known_error": "This sort of defect wasn't checked systematically, but donors' levels deeper than 0.1 eV were 0.4 eV from measured ones on average, and anion vacancies' 0.2 eV."}}, "run_times": {"this_property": ["Our DFT code, r²SCAN DFPT permittivity and Born charges with their ground state (28 atoms, 54 k-points, further k-points of its own for the field's response): 47 s on 16 vCPUs (AMD EPYC).", "Our DFT code, RPA@r²SCAN dielectric matrix at one q-point with its ground state (28 atoms, 2 k-points, 1,433 empty bands, 150 eV screening cutoff): 47 s on 16 vCPUs (AMD EPYC).", "Our DFT code, DD-RSH-CAM single point (28 atoms, 45 k-points): 2.0 min on 16 vCPUs (AMD EPYC).", "Our DFT code, r²SCAN single point (28 atoms, 24 k-points): 13 s on 4 vCPUs (AMD EPYC).", "Our DFT code, HSE06 single point (28 atoms, 45 k-points): 75 s on 16 vCPUs (AMD EPYC).", "Our DFT code, r²SCAN single point with band energies (28 atoms, 64 k-points, bands at 4 k-points): 26 s on 4 vCPUs (AMD EPYC).", "Our DFT code, r²SCAN DFPT Γ-point phonons, permittivity and Born charges with their ground state (28 atoms, 54 k-points, further k-points of its own for the field's response): 1.9 min on 16 vCPUs (AMD EPYC).", "pydefect, finite-size charge corrections, 21 runs: 2 to 5 s each on 4 vCPUs, summing to 54 s.", "Its runs, timed or not, include those on the perfect crystal, and the semilocal search for the defect's structures."]}}